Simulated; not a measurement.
{"formula": "RbSn2Br5", "space_group": "I4/mcm", "property": "relaxed structure and ground state", "method": {"name": "revPBE", "program": "dft", "in_general": "The crystal is relaxed with density functional theory in a plane-wave PAW code, using revPBE, a GGA functional, with spin. DFT starts from a learned potential's guess (PET-MAD or PET-OMat) where that lies near the starting structure, and from the starting structure too where the guess goes far. A few collinear magnetic orders are tried wherever a moment survives, and the relaxation keeps the starting symmetry unless such an order lowers it. All this is at 0 K, for perfectly ordered crystals, without zero-point energy, spin–orbit coupling, a Hubbard U or long-range dispersion forces."}, "structure": {"cell": {"a": 8.915, "c": 16.185}, "sites": [["Rb", "4a", 0, 0, 0.25], ["Sn", "8h", 0.196, 0.696, 0], ["Br", "4c", 0, 0, 0], ["Br", "16l", 0.1619, 0.6619, 0.3732]], "relaxed_in": "revPBE", "starting_structure": "a calculated one from the Materials Project", "before_relaxation": {"space_group": "I4/mcm", "cell": {"a": 8.472, "c": 15.096}, "sites": [["Rb", "4a", 0, 0, 0.25], ["Sn", "8h", 0.1815, 0.6815, 0], ["Br", "4c", 0, 0, 0], ["Br", "16l", 0.1631, 0.6631, 0.3672]]}}, "values": {"volume_Å3_per_atom": 40.2, "density_g_per_cm3": 3.73, "formation_energy_eV_per_atom": -1.035, "band_gap_eV": 2.57, "least_direct_gap_eV": 2.68, "magnetic_order": "none"}, "notes_on_the_results": {"notes": ["Relaxed RbSn₂Br₅: space group I4/mcm, 16 atoms in the primitive cell, 40.20 Å³ per atom, 3.73 g/cm³", "Neighbours: Rb has 10 Br (8 at 3.89 and 2 at 4.05 Å). Sn has 4 Br (2 at 2.72 and 2 at 3.22 Å, the nearest two 98° apart) [SnBr₄, all to one side, with angles of 82, 98 and 156°; 4 more Br at 3.81 Å]. Br1 has 4 Sn at 3.22 Å and 2 Rb at 4.05 Å. Br2 has 1 Sn at 2.72 Å and 2 Rb at 3.89 Å.", "Formation energy: −1.035 eV per atom, from bcc Rb (space group Im-3m), grey Sn (space group Fd-3m) and solid Br₂ (space group Cmce).", "Magnetism: no moments survive from a start with parallel spins.", "Band gap (revPBE): 2.57 eV, indirect, from a point near k = (0.3, 0.3, 1) to Γ. The least direct gap is 2.68 eV, at the zone-boundary point k = (0, 0, 1). Here k is in the reciprocal axes of the conventional cell."]}, "run_times": {"this_calculation": ["revPBE single point (16 atoms, 16 k-points, spin-polarised): 9 s on 4 vCPUs (AMD EPYC).", "revPBE relaxation, 2 runs (16 atoms, 16 k-points): 14 s (6 steps) and 15 s (5 steps) on 4 vCPUs (AMD EPYC).", "revPBE relaxation (16 atoms, 75 k-points, 2 steps): 7 s on 16 vCPUs (AMD EPYC).", "revPBE single point with band energies, 2 runs (16 atoms, 16 k-points): 20 s (bands at 37 k-points) and 41 s (bands at 15 k-points) on 4 vCPUs.", "revPBE single point with band energies (16 atoms, 16 k-points, bands at 38 k-points): 9 s on 16 vCPUs (Intel Xeon).", "Together these used 11 vCPU-minutes."]}}